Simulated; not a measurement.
{"formula": "K6CoS4", "space_group": "P6_3mc", "property": "electric field gradients and quadrupole couplings", "method": {"name": "r²SCAN+rVV10", "program": "dft", "known_error": "In our tests on 74 crystals, none a known magnet or with a U, 83 quadrupole couplings lay typically 10% from the measured ones, but small ones can be far off, and in four salts with nearly degenerate d orbitals Fe's Mössbauer splittings were mostly 1.6 to 3 times too large."}, "notes": ["The gradients are for atoms at rest. Vzz is the tensor's principal value of largest size. A coupling is the size of eQVzz/h, for the isotope's tabulated quadrupole moment Q (Stone, IAEA, INDC(NDS)-0833, 2021). A site's number counts its element's sites in the structure's order.", "The gradients are those of the magnetic state, whose order, uneven filling of the orbitals or slight distortion can give a site a gradient or an asymmetry that the structure's symmetry forbids. Where it makes a site's atoms differ, the largest is given. An NQR line leaves out the hyperfine field of that order, which would split it.", "The remaining notes are on the crystal's structure and ground state.", "Without a U, the gap in r²SCAN+rVV10 of a compound with moments on an open d shell can be several times too narrow.", "r²SCAN+rVV10 can choose the wrong magnetic order, or give one to a crystal that really has none."], "structure": {"cell": {"a": 9.71, "c": 7.552}, "sites": [["K", "6c", 0.1467, 0.8533, 0], ["K", "6c", 0.472, 0.528, 0.3195], ["Co", "2b", "1/3", "2/3", 0.7046], ["S", "2b", "1/3", "2/3", 0.0177], ["S", "6c", 0.1992, 0.8008, 0.6071]], "relaxed_in": "r²SCAN+rVV10", "starting_structure": "a calculated one from the Materials Project"}, "values": {"sites": {"K1": {"Vzz_1e21_V_per_m2": 2.09, "asymmetry": 0.6, "isotope": "39K", "quadrupole_coupling_size_MHz": 3.05, "highest_NQR_line_MHz": 1.61}, "K2": {"Vzz_1e21_V_per_m2": -2.26, "asymmetry": 0.09, "isotope": "39K", "quadrupole_coupling_size_MHz": 3.29, "highest_NQR_line_MHz": 1.65}, "Co": {"Vzz_1e21_V_per_m2": -0.63, "asymmetry": 0.0, "Vzz_axis": "along c (towards a neighbouring S)", "isotope": "59Co", "quadrupole_coupling_size_MHz": 6.35, "highest_NQR_line_MHz": 1.36}, "S1": {"Vzz_1e21_V_per_m2": 3.83, "asymmetry": 0.0, "isotope": "33S", "quadrupole_coupling_size_MHz": 6.42, "highest_NQR_line_MHz": 3.21}, "S2": {"Vzz_1e21_V_per_m2": 4.76, "asymmetry": 0.16, "isotope": "33S", "quadrupole_coupling_size_MHz": 8.0, "highest_NQR_line_MHz": 4.01}}}, "ground_state": {"method": "r²SCAN+rVV10", "program": "dft", "energy_above_hull_meV_per_atom": 0, "magnetic_order": "antiferromagnetic"}, "notes_on_the_results": {"notes": ["By Löwdin's projections, Co's d orbitals hold 7.46 electrons, and dxy + dx²−y² − (dxz + dyz)/2 − dz² is −0.03, with z along the axis of Vzz. These counts move charge from anions to cations, so they compare only between sites with like neighbours, and to about 0.03 electron. A positive imbalance makes Vzz more positive, but uneven p orbitals, which aren't counted, often outweigh it."]}, "run_times": {"this_property": ["r²SCAN+rVV10 single point with electric field gradients (22 atoms, 80 k-points, spin-polarised): 42 s on 16 vCPUs (AMD EPYC).", "r²SCAN+rVV10 single point (22 atoms, 80 k-points, spin-polarised): 53 s on 16 vCPUs (AMD EPYC).", "Together these used 25 vCPU-minutes."]}}